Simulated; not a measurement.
{"series": "Pt through sheets with no defect", "what_changes": "the sheet", "about": "These values are gathered from the members' own records, and the series may have further members that aren't given here. A pair of members is compared in the methods that have both. The methods disagree on it if two put it in opposite orders, each by more than any stated margin, and it's otherwise too close to tell if one is within that margin. Signs are counted likewise. A percentage is null where the mean size is within the margin. Agreement between methods doesn't show that they're right.", "quantities": [{"quantity": "the barrier for one neutral atom to pass through, from where it lands on the upper face (0 where it falls into the opening; a low one can hide a deep trap, as it leaves out the energy to get away), in eV", "methods_and_checks": ["Plane-wave PAW DFT in our DFT code, on a neutral, free-standing sheet. r²SCAN+rVV10 (in TaS₂ and NbS₂, rev-vdW-DF2) relaxed the minima and paths, which the learned potential PET-MAD-S 1.6 proposed, and the other functionals are single points at its structures. The barriers are unchecked, as we found no measured one for a metal's passage through a known opening. Against related measurements, mostly on supported sheets or bulk crystals, r²SCAN+rVV10 missed two of our marks. Taking a top under the free atom's energy plus 0.3 eV as passable, it gave 4 of 5 reported outcomes (3 of them inferred with DFT's help), but not the only one that was blocked, Au at bilayer silica. For K on graphene it gave a binding 46% (0.46 eV) stronger, and a height just over 7% lower, than those on graphite, against marks of 25% and 7%. It met our marks on 6 bond lengths in graphene's holes (1.2% off on average; 4 are EXAFS fits of N-doped carbon powders) and on adatoms' sites and magnetism (5 of 6 right, but not Co's site). The search can miss a lower path or minimum. A second one, with other random starts and twice the effort, moved 5 of 58 random cases' barriers by over 0.1 eV: one down by 0.4 eV (53%), and four up by 8 to 14%. Another learned potential led DFT to a barrier over 0.1 eV lower in 2 of 27 (by 4 to 5%), and to such a deeper minimum in 1 of 28 (by 7% of its binding). Cells about twice as large moved 10 barriers by 0.05 eV on average (1.5% of their mean, but 45% of the smallest), and their binding energies by up to 7%, though the cases that depend most on the k-mesh weren't among them. In 4 cases VASP, on the same structures, differed by up to 0.02 eV in the barrier (at most 8%) and up to 0.13 eV in the binding energy (29% of that one)."], "members": [{"member": "graphene", "r²SCAN+rVV10": 9.12, "HSE06+rVV10": 9.92, "rev-vdW-DF2": 8.66, "RPBE": 8.42}, {"member": "monolayer 1H-MoSe₂", "note": "In r²SCAN+rVV10 the cell's moment is 0 μB at the upper landing and 2 at the top, so the barrier assumes that the spin changes freely on the way. The top is a crossing of two electronic states, and not a smooth saddle. Other functionals would put that crossing elsewhere, so their single points there are probably too low.", "r²SCAN+rVV10": 2.27, "HSE06+rVV10": 2.04, "rev-vdW-DF2": 2.38, "RPBE": 2.69}, {"member": "monolayer 1H-MoS₂", "r²SCAN+rVV10": 4.61, "HSE06+rVV10": 4.2, "rev-vdW-DF2": 4.68, "RPBE": 5.1}, {"member": "monolayer 1H-MoTe₂", "note": "A trap lies on the path, out of which the atom has to climb about 1.3 eV in r²SCAN+rVV10, more than the barrier from above.", "r²SCAN+rVV10": 0.93, "HSE06+rVV10": 0.99, "rev-vdW-DF2": 0.87, "RPBE": 0.9}, {"member": "monolayer 1H-NbS₂", "rev-vdW-DF2": 2.09, "r²SCAN+rVV10": 2.38, "RPBE": 2.22}, {"member": "monolayer 1H-TaS₂", "rev-vdW-DF2": 2.31, "r²SCAN+rVV10": 2.45, "RPBE": 2.49}, {"member": "monolayer 1H-WSe₂", "r²SCAN+rVV10": 2.46, "HSE06+rVV10": 2.43, "rev-vdW-DF2": 2.58, "RPBE": 3.05}, {"member": "monolayer 1T-HfSe₂", "r²SCAN+rVV10": 1.37, "HSE06+rVV10": 1.43, "rev-vdW-DF2": 1.31, "RPBE": 1.46}, {"member": "monolayer 1T-HfS₂", "note": "The finer k-mesh moved r²SCAN+rVV10's barrier from 2.02 to 2.36 eV, so it probably depends on the cell's size too.", "r²SCAN+rVV10": 2.36, "HSE06+rVV10": 2.51, "rev-vdW-DF2": 2.15, "RPBE": 2.27}, {"member": "monolayer 1T-PtSe₂", "r²SCAN+rVV10": 1.65, "HSE06+rVV10": 1.68, "rev-vdW-DF2": 1.46, "RPBE": 1.54}, {"member": "monolayer 1T-PtS₂", "r²SCAN+rVV10": 3.14, "HSE06+rVV10": 3.19, "rev-vdW-DF2": 3.0, "RPBE": 3.18}, {"member": "monolayer 1T-SnS₂", "r²SCAN+rVV10": 2.28, "HSE06+rVV10": 2.23, "rev-vdW-DF2": 2.25, "RPBE": 2.2}, {"member": "monolayer 1T-TiS₂", "r²SCAN+rVV10": 1.93, "HSE06+rVV10": 1.94, "rev-vdW-DF2": 1.81, "RPBE": 1.94}, {"member": "monolayer 1T-ZrS₂", "note": "The finer k-mesh moved r²SCAN+rVV10's barrier from 1.97 to 2.30 eV, so it probably depends on the cell's size too.", "r²SCAN+rVV10": 2.3, "HSE06+rVV10": 2.36, "rev-vdW-DF2": 2.09, "RPBE": 2.14}, {"member": "monolayer GaS", "note": "A trap lies on the path, out of which the atom has to climb about 2.6 eV in r²SCAN+rVV10, more than the barrier from above.", "r²SCAN+rVV10": 0.99, "HSE06+rVV10": 0.99, "rev-vdW-DF2": 0.9, "RPBE": 0.94}, {"member": "monolayer GaSe", "note": "A trap lies on the path, out of which the atom has to climb about 2.0 eV in r²SCAN+rVV10, more than the barrier from above.", "r²SCAN+rVV10": 0.6, "HSE06+rVV10": 0.59, "rev-vdW-DF2": 0.48, "RPBE": 0.49}, {"member": "monolayer InSe", "note": "A trap lies on the path, out of which the atom has to climb about 1.7 eV in r²SCAN+rVV10, more than the barrier from above.", "r²SCAN+rVV10": 0.69, "HSE06+rVV10": 0.64, "rev-vdW-DF2": 0.65, "RPBE": 0.77}, {"member": "monolayer h-BN", "r²SCAN+rVV10": 5.78, "HSE06+rVV10": 6.11, "rev-vdW-DF2": 5.51, "RPBE": 5.25}], "agreement": {"margin": 0.1, "all methods": {"on_each_member's_sign": {"agree": 18, "disagree": 0}, "on_each_pair's_order": {"agree": 131, "disagree": 6, "too_close_to_tell": 16}}, "rev-vdW-DF2 against r²SCAN+rVV10": {"on_each_member's_sign": {"agree": 18, "disagree": 0}, "on_each_pair's_order": {"agree": 134, "disagree": 1, "too_close_to_tell": 18}, "mean_difference": -0.118, "mean_absolute_difference_as_percent_of_the_mean_size": 5.8, "mean_absolute_difference_in_changes_between_members_as_percent_of_their_mean_size": 8.1}, "RPBE against r²SCAN+rVV10": {"on_each_member's_sign": {"agree": 18, "disagree": 0}, "on_each_pair's_order": {"agree": 134, "disagree": 2, "too_close_to_tell": 17}, "mean_difference": -0.0144, "mean_absolute_difference_as_percent_of_the_mean_size": 8.0, "mean_absolute_difference_in_changes_between_members_as_percent_of_their_mean_size": 16.5}, "HSE06+rVV10 against r²SCAN+rVV10": {"on_each_member's_sign": {"agree": 16, "disagree": 0}, "on_each_pair's_order": {"agree": 109, "disagree": 0, "too_close_to_tell": 11}, "mean_difference": 0.0481, "mean_absolute_difference_as_percent_of_the_mean_size": 5.5, "mean_absolute_difference_in_changes_between_members_as_percent_of_their_mean_size": 11.2}}}, {"quantity": "the atom's binding energy in the deepest minimum that was found at the opening with the sheet's atoms in their places, from the free atom (positive where it binds), in eV", "methods_and_checks": ["Plane-wave PAW DFT in our DFT code, on a neutral, free-standing sheet. r²SCAN+rVV10 (in TaS₂ and NbS₂, rev-vdW-DF2) relaxed the minima and paths, which the learned potential PET-MAD-S 1.6 proposed, and the other functionals are single points at its structures. The barriers are unchecked, as we found no measured one for a metal's passage through a known opening. Against related measurements, mostly on supported sheets or bulk crystals, r²SCAN+rVV10 missed two of our marks. Taking a top under the free atom's energy plus 0.3 eV as passable, it gave 4 of 5 reported outcomes (3 of them inferred with DFT's help), but not the only one that was blocked, Au at bilayer silica. For K on graphene it gave a binding 46% (0.46 eV) stronger, and a height just over 7% lower, than those on graphite, against marks of 25% and 7%. It met our marks on 6 bond lengths in graphene's holes (1.2% off on average; 4 are EXAFS fits of N-doped carbon powders) and on adatoms' sites and magnetism (5 of 6 right, but not Co's site). The search can miss a lower path or minimum. A second one, with other random starts and twice the effort, moved 5 of 58 random cases' barriers by over 0.1 eV: one down by 0.4 eV (53%), and four up by 8 to 14%. Another learned potential led DFT to a barrier over 0.1 eV lower in 2 of 27 (by 4 to 5%), and to such a deeper minimum in 1 of 28 (by 7% of its binding). Cells about twice as large moved 10 barriers by 0.05 eV on average (1.5% of their mean, but 45% of the smallest), and their binding energies by up to 7%, though the cases that depend most on the k-mesh weren't among them. In 4 cases VASP, on the same structures, differed by up to 0.02 eV in the barrier (at most 8%) and up to 0.13 eV in the binding energy (29% of that one)."], "members": [{"member": "graphene", "r²SCAN+rVV10": 1.75, "HSE06+rVV10": 1.6, "rev-vdW-DF2": 1.86, "RPBE": 1.09}, {"member": "monolayer 1H-MoSe₂", "note": "The top is a crossing of two electronic states, and not a smooth saddle. Other functionals would put that crossing elsewhere, so their single points there are probably too low.", "r²SCAN+rVV10": 2.99, "HSE06+rVV10": 2.83, "rev-vdW-DF2": 2.95, "RPBE": 2.04}, {"member": "monolayer 1H-MoS₂", "r²SCAN+rVV10": 3.12, "HSE06+rVV10": 2.88, "rev-vdW-DF2": 3.08, "RPBE": 2.14}, {"member": "monolayer 1H-MoTe₂", "note": "In its deepest minimum the guest has opened a bond of the sheet, and pushed one Mo 1.7 Å from its site. That minimum still counts, as each atom keeps at least half of its bonds.", "r²SCAN+rVV10": 4.12, "HSE06+rVV10": 4.39, "rev-vdW-DF2": 3.9, "RPBE": 2.61}, {"member": "monolayer 1H-NbS₂", "rev-vdW-DF2": 4.4, "RPBE": 3.23}, {"member": "monolayer 1H-TaS₂", "rev-vdW-DF2": 4.17, "r²SCAN+rVV10": 3.95, "RPBE": 2.99}, {"member": "monolayer 1H-WSe₂", "r²SCAN+rVV10": 2.69, "HSE06+rVV10": 2.58, "rev-vdW-DF2": 2.66, "RPBE": 1.74}, {"member": "monolayer 1T-HfSe₂", "r²SCAN+rVV10": 4.7, "HSE06+rVV10": 4.6, "rev-vdW-DF2": 4.72, "RPBE": 3.72}, {"member": "monolayer 1T-HfS₂", "note": "The finer k-mesh moved r²SCAN+rVV10's barrier from 2.02 to 2.36 eV, so it probably depends on the cell's size too.", "r²SCAN+rVV10": 4.63, "HSE06+rVV10": 4.49, "rev-vdW-DF2": 4.61, "RPBE": 3.59}, {"member": "monolayer 1T-PtSe₂", "note": "In r²SCAN+rVV10 a minimum with an atom of the sheet out of its place lies 0.34 eV deeper.", "r²SCAN+rVV10": 3.54, "HSE06+rVV10": 3.18, "rev-vdW-DF2": 3.51, "RPBE": 2.58}, {"member": "monolayer 1T-PtS₂", "r²SCAN+rVV10": 3.53, "HSE06+rVV10": 3.11, "rev-vdW-DF2": 3.48, "RPBE": 2.52}, {"member": "monolayer 1T-SnS₂", "r²SCAN+rVV10": 4.97, "HSE06+rVV10": 4.65, "rev-vdW-DF2": 4.98, "RPBE": 3.92}, {"member": "monolayer 1T-TiS₂", "r²SCAN+rVV10": 4.69, "HSE06+rVV10": 4.36, "rev-vdW-DF2": 4.66, "RPBE": 3.65}, {"member": "monolayer 1T-ZrS₂", "note": "The finer k-mesh moved r²SCAN+rVV10's barrier from 1.97 to 2.30 eV, so it probably depends on the cell's size too.", "r²SCAN+rVV10": 4.98, "HSE06+rVV10": 4.8, "rev-vdW-DF2": 4.96, "RPBE": 3.97}, {"member": "monolayer GaS", "r²SCAN+rVV10": 5.23, "HSE06+rVV10": 5.06, "rev-vdW-DF2": 5.05, "RPBE": 4.21}, {"member": "monolayer GaSe", "r²SCAN+rVV10": 5.44, "HSE06+rVV10": 5.28, "rev-vdW-DF2": 5.27, "RPBE": 4.43}, {"member": "monolayer InSe", "r²SCAN+rVV10": 5.64, "HSE06+rVV10": 5.38, "rev-vdW-DF2": 5.42, "RPBE": 4.53}, {"member": "monolayer h-BN", "r²SCAN+rVV10": 1.71, "HSE06+rVV10": 1.55, "rev-vdW-DF2": 1.78, "RPBE": 1.03}]}]}